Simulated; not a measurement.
{"formula": "CaRuBO5", "space_group": "C2/c", "property": "electric field gradients and quadrupole couplings", "method": {"name": "r²SCAN", "program": "dft", "known_error": "In our tests on 74 crystals, none a known magnet or with a U, 83 quadrupole couplings lay typically 10% from the measured ones, but small ones can be far off, and in four salts with nearly degenerate d orbitals Fe's Mössbauer splittings were mostly 1.6 to 3 times too large."}, "notes": ["The gradients are for atoms at rest. Vzz is the tensor's principal value of largest size. A coupling is the size of eQVzz/h, for the isotope's tabulated quadrupole moment Q (Stone, IAEA, INDC(NDS)-0833, 2021). A site's number counts its element's sites in the structure's order.", "The gradients are those of the magnetic state, whose order, uneven filling of the orbitals or slight distortion can give a site a gradient or an asymmetry that the structure's symmetry forbids. Where it makes a site's atoms differ, the largest is given. An NQR line leaves out the hyperfine field of that order, which would split it.", "The remaining notes are on the crystal's structure and ground state.", "r²SCAN can choose the wrong magnetic order, or give one to a crystal that really has none."], "caution": "The crystal's structure or ground state is in some doubt; see the notes after the results.", "values": {"sites": {"Ca": {"Vzz_1e21_V_per_m2": 6.24, "asymmetry": 0.49, "isotope": "43Ca", "quadrupole_coupling_size_MHz": 6.16, "highest_NQR_line_MHz": 1.29}, "Ru": {"Vzz_1e21_V_per_m2": -9.31, "asymmetry": 0.29, "isotope": "101Ru", "quadrupole_coupling_size_MHz": 104, "highest_NQR_line_MHz": 30.6}, "B": {"Vzz_1e21_V_per_m2": 0.171, "asymmetry": 0.62, "Vzz_axis": "at 88° to its shortest bond (to O)", "isotope": "11B", "quadrupole_coupling_size_MHz": 0.168, "highest_NQR_line_MHz": 0.089}, "O1": {"Vzz_1e21_V_per_m2": 6.16, "asymmetry": 0.22, "isotope": "17O", "quadrupole_coupling_size_MHz": 3.81, "highest_NQR_line_MHz": 1.13}, "O2": {"Vzz_1e21_V_per_m2": 9.07, "asymmetry": 0.43, "isotope": "17O", "quadrupole_coupling_size_MHz": 5.62, "highest_NQR_line_MHz": 1.63}, "O3": {"Vzz_1e21_V_per_m2": 9.86, "asymmetry": 0.06, "isotope": "17O", "quadrupole_coupling_size_MHz": 6.1, "highest_NQR_line_MHz": 1.83}}}, "structure": {"cell": {"a": 6.307, "b": 8.358, "c": 6.933, "beta": 114.68}, "sites": [["Ca", "4e", 0, 0.3449, 0.25], ["Ru", "4a", 0, 0, 0], ["B", "4e", 0, 0.6895, 0.25], ["O", "4e", 0, 0.0773, 0.25], ["O", "8f", 0.1032, 0.2138, 0.6318], ["O", "8f", 0.1762, 0.4212, 0.9083]], "relaxed_in": "r²SCAN", "starting_structure": "a calculated one from the Alexandria database"}, "ground_state": {"method": "r²SCAN", "program": "dft", "energy_above_hull_meV_per_atom": 70, "magnetic_order": "antiferromagnetic"}, "notes_on_the_results": {"notes": ["By Löwdin's projections, B's p orbital along the axis of Vzz holds 0.58 electrons, and the two across it 0.59 each on average. These counts move charge from anions to cations, so they compare only between sites with like neighbours, and to about 0.03 electron. In our tests an imbalance of under 0.2 electron followed the gradient poorly.", "The remaining notes are on the crystal's structure and ground state.", "Without a U, the gap in r²SCAN of a compound with moments on an open d shell can be several times too narrow.", "The ground state leaves out spin–orbit coupling, which is strong on Ru, and can change or remove the moments, and with them the order and any gap."]}, "run_times": {"this_property": ["r²SCAN single point with electric field gradients (32 atoms, 144 k-points, spin-polarised): 25 s on 16 vCPUs (AMD EPYC).", "r²SCAN single point (32 atoms, 144 k-points, spin-polarised): 36 s on 16 vCPUs (AMD EPYC).", "Together these used 16 vCPU-minutes."]}}